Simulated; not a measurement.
{"formula": "Sn3IrS8", "space_group": "R-3m", "property": "orbital make-up of the electronic states", "method": {"name": "r²SCAN+rVV10, with Löwdin's projections of the states", "program": "our DFT code", "known_error": "In our tests on 61 crystals, our DFT code and VASP agreed within 0.05 eV on a centre and 1 point on a share nine times in ten, but another choice of orbitals often changes a share by 10 to 60% of itself, and typically moves a centre by 0.1 eV, or by 0.3 for an early metal's d and 0.7 for a metal's p."}, "notes": ["Our DFT code projects the states on free atoms' orbitals, made orthogonal by Löwdin's method, and our own script averages over energy, so counts and shares are approximate.", "A shell's centre is the mean energy of the middle 80% of its filled states, over all its element's atoms, and its marks are the means around their 10% and 90% points. Its count includes its share of the bonds, so a formally empty shell has one too.", "Energies are from the Fermi level, and states are counted down to −12 eV, or −17 for Sn 5s, Sn 5p and S 3p. A shell may have gaps between its marks, so its centre is a mean and needn't be a level. Weight in a distant band can pull a mark far out, and the centre too.", "Densities of states are of both spins, and are converged to about 5%, except beside narrow peaks and in dips. Those at the Fermi level are averaged over about 0.1 eV, so beside a steep edge they take in its tail.", "The rest of the states lies in shells that aren't named, such as most elements' outer s, or in no orbital, as between the atoms. Most metals' empty p shells aren't projected on, so their neighbours' counts and shares take in part of that weight.", "These states are calculated without spin–orbit coupling, which would split Ir 5d and Sn 5p."], "values": {"filled_shells": {"Sn 5s": {"electrons_per_atom": 1.2, "centre_eV": -7.62, "lower_mark_eV": -13.8, "upper_mark_eV": -3.5}, "Sn 5p": {"electrons_per_atom": 2.0, "centre_eV": null, "lower_mark_eV": null, "upper_mark_eV": -1.5}, "Ir 5d": {"electrons_per_atom": 7.4, "centre_eV": -2.65, "lower_mark_eV": -4.9, "upper_mark_eV": -0.3}, "S 3p": {"electrons_per_atom": 4.5, "centre_eV": -2.52, "lower_mark_eV": -5.6, "upper_mark_eV": -0.5}}, "states_at_the_fermi_level_per_eV_per_atom": 0.69, "mean_states_per_eV_per_atom_in_ranges_from_the_fermi_level": {"−1.5 to 0 eV": 0.88, "−0.3 to 0 eV": 0.92, "0 to 0.3 eV": 0.28, "0 to 1.5 eV": 0.056}, "shares_at_the_fermi_level_percent": {"S 3p": 78, "Ir 5d": 16, "Sn 5p": 1, "Sn 5s": 1, "the rest": 3}, "states_at_the_fermi_level_per_eV_per_atom_of_its_element": {"Sn 5s": 0.035, "Sn 5p": 0.038, "Ir 5d": 1.35, "S 3p": 0.8}}, "structure": {"cell": {"a": 7.305, "c": 16.887}, "sites": [["Sn", "9d", 0.5, 0, 0.5], ["Ir", "3b", 0, 0, 0.5], ["S", "6c", 0, 0, 0.2546], ["S", "18h", 0.1552, 0.8448, 0.5795]], "relaxed_in": "r²SCAN+rVV10", "starting_structure": "a calculated one from the Alexandria database"}, "ground_state": {"method": "r²SCAN+rVV10", "program": "our DFT code", "energy_above_hull_meV_per_atom": 43, "magnetic_order": "none"}, "notes_on_the_results": {"notes": ["Part of Sn 5p lies far down, among the s bands, which pull its lower mark down to −13.1 eV, and can pull its centre too, which comes out at −6.04 eV, so neither is given as a value.", "Within 1.5 eV of the Fermi level the density of states, per eV and atom and averaged over about 0.1 eV, is highest (1.14) at −0.90 eV. It stays above half of that from −2.12 to +0.08 eV, which reaches beyond those 1.5 eV. Unaveraged, it is under 0.002, as in a gap or a very light band, from about +0.23 to +1.58 eV.", "The remaining notes are on the crystal's structure and ground state.", "The ground state's Fermi level lies about 0.2 eV below a gap of about 1.4 eV, with 1 hole between them for every 12 atoms."]}, "run_times": {"this_property": ["Our DFT code, r²SCAN+rVV10 single point with density of states (12 atoms, 6×6×6 k-mesh, 11×11×11 k-mesh for the density of states): 18 s on 16 vCPUs (AMD EPYC)."]}}